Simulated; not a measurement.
{"film": "RuAl", "face": "RuAl(110)", "precursor": "Ru(acac)3", "co_reactants": ["AlH(CH3)2"], "abbreviations": {"Hacac": "acetylacetone (enol), C5H8O2", "acac": "acetylacetonate, C5H7O2"}, "about": "A calculated cycle of thermal atomic layer deposition (ALD), in growth on one face of the film itself, so it says nothing of nucleation on another material. Its values are calculated, and use a measurement only where they say so. The precursor and the process may never have been tried, and volatility wasn't calculated. * marks an adsorbed species, (g) a gas and (s) a solid. Formulas show which atoms are joined, and no multiple bonds.", "caveat": "In rev-vdW-DF2's tests of this slab with Cl, CO and an adatom, a finer k-mesh than the energies' moved an energy of adsorption by up to 0.007 eV (0.4%), a wider cell (where the site was the same) by 0.01 eV (0.6%), and more held layers by 0.05 eV (2.7%), where the percentages are of those energies' mean size. The clean slab has no moment in rev-vdW-DF2, but r²SCAN+rVV10 has a magnetic state that is 1 meV an atom lower, which isn't used.", "series": ["Thermal ALD on RuAl(110) with AlH(CH3)2, in which the metal's precursor changes", "Thermal ALD on RuAl(110) from Ru(acac)3, in which the co-reactant changes", "Thermal ALD from Ru(acac)3 and AlH(CH3)2, in which the film or its face changes"], "conditions": "Ru(acac)3 at 10 Pa for 2 s, then AlH(CH3)2 at 100 Pa for 10 s, each followed by 5 s in vacuum. Single AlH(CH3)2 units are in equilibrium with larger molecules, which are taken to land as such units with no barrier.", "method": {"slab": "The slab was cut from the crystal at rev-vdW-DF2's lattice (a = 2.993 Å), and is 6.3 Å thick, with its lowest 50% of atoms held and Al and Ru outermost. In rev-vdW-DF2 its surface energy is 42% above that of the lowest face that was tried, (100), at chemical potentials midway between those of the film's equilibria with its two neighbouring solids.", "dft": "Plane-wave PAW DFT in our DFT code. Each adsorbed fragment and each step was calculated alone on a slab about 11 to 14 Å wide. Learned potentials proposed poses and paths, and rev-vdW-DF2 gave the structures and the adsorbates' harmonic vibrations. r²SCAN+rVV10, optB88-vdW and RPBE are single points on those. optB88-vdW is close kin to rev-vdW-DF2, so their agreement shows little. RPBE has no dispersion, and can leave a molecule unbound on those structures, which acts as a false barrier to its landing, so its kinetics means little for bulky precursors.", "network": "The steps were listed by rule: the loss of each ligand, the scissions of small fragments, chosen transfers of H and of ligands, and the ways to volatile products. A step outside that list may be faster. A metal complex or silane that any of our cycles doses is taken only in the pose in which it lands, even where a step makes it on the face. Some have a form that is lower by 0.2 to about 2 eV, so such a step can be far too slow. A larger ligand breaks down only by the one or two routes that a rough search with the learned potential PET-MAD found easiest, and takes H in one order. That choice matters: for one Ru precursor, adding other cycles' carbon fragments cut the growth 7 to 600 times, and the precursor's own deposition thousands of times. The co-reactant by itself runs on all this cycle's steps, which depend on the precursor's ligands, so its own deposit, and whether growth counts as self-limited, can differ greatly between cycles on one face.", "rates": "Harmonic transition-state theory, on the adsorbates' own modes less a saddle's lowest, with those under 50 cm⁻¹ raised to that, and ideal gases with their full entropy. There's no tunnelling, and equivalent paths count once. Diffusion and a molecule's landing in its adsorbed state are assumed to have no barrier. An atom joins or leaves a solid, with no barrier, as a bare adatom. On a flat face a lone one usually lies well above the solid, so the last ligand may leave more easily at a real step or island. A metal atom can also do so with one of the face's O, as at a kink, and in a further run with one halogen. Either can give etching, which may or may not be real. Where DFT's layers of a compound film's own elements, or of Al or Zn, gather into islands, atoms also pass straight between those and the solids, which can speed etching as well as growth, though a step's values are a lone adatom's. Other atoms first have to leave theirs.", "simulation": "Our own mean-field rate equations, with 15 sites a nm² and nothing fitted to measurements, ran from the clean face for up to 100 cycles. Residues can go on building up for thousands, so even a growth that isn't marked as still changing may later fall, or stop. By-products never return, one with a metal, Si or B but no C or H leaves no faster than its vapour pressure in that functional allows (where it isn't also a reactant, and the calculated solids and 100 Pa of O2 can make it up; RPBE's is often many powers of ten above the others', and can give false etching), and the face keeps its structure. In a cycle, residues stay on top and block the face, and a solid that their chemical potentials favour is only noted. The precursor was also run by itself, on the steps that all its cycles on this face share, and once more with its metal's carbides, nitrides, oxides and phosphides free to grow and one atomic layer of the film within reach. Any carbon of its own can also become graphite, with no barrier, in a third such run, and in no other. In those three its own O, and its N except on a nitride, are crowded as its other fragments are. No other solid has a surface of its own, so the model can miss the growth of an oxide that ends a real window. The cycles ended sooner only where they repeated exactly, or were very slow to integrate. Any others are marked as still changing if their deposit varied by over 5% plus 0.005 atoms a nm² in the last 30, unless they swing. A swing's mean can depend on the time steps. The metal and each calculated compound of the film's two elements can grow, with no barrier to nucleation or to mixing, though a bare metal atom reaches a compound only through its pure solid, and one atomic layer of the earlier film can react in each cycle, or in the whole of a reactant's run by itself. Many windows rest on that depth. Bare foreign adatoms that are under 1e-20 a site name no solid, unless the face also holds islands of them, or bare carbon chains.", "crowding": "A fragment's binding weakens as in DFT's layers of it, or of one with the same two or more atoms other than H, and steeply beyond the densest, which a small cell can make too sharp for a large ligand. Any other, and NH3, is raised by the layer's spreading pressure times its van der Waals footprint, and if it's volatile by at most its binding. Any attraction in DFT's layers is left out, unless single atoms gather into islands. A gas with a calculated vapour pressure counts as volatile above 1e-4 Pa, a sharp switch that can itself start or stop the growth. Only this cycle's own layers lend their curves, so another cycle on this face may crowd the same fragment differently. A molecule that may lie on top of the layer takes almost no room, so one that evaporates slowly can pile up past a layer. A metal complex's saddle is raised as its reactants are, and any other by the mean of its two sides. There are no hydrogen bonds between unlike species, so NH3 and H2O are hindered too much. In 5678 of our rev-vdW-DF2 calculations of a fragment or a saddle in a layer of another, made after this rule was chosen, the mean rise was 0.52 eV, and 0.80 eV by this rule, whose mean error was 0.50 eV (77% of the rises' mean size). 40% of those layers were of O, CO, Cl or F, and 75% on pure metals. A full layer can jam, since a step's products need their whole size in it, which can give a false lack of growth. Growth can be very sensitive to those sizes: making one residue 7% smaller cut one cycle's a hundredfold, and giving fragments that differ only in H their own sizes, in place of one, moved some onsets by over 200 K, in several functionals alike. The model also assumes that H crowds only H, that bare metal atoms crowd only each other, that a co-reactant's own O, N, halogen, Si, B, Al or Zn species crowd only each other (but for O beside a halide or oxide precursor), and that all the rest crowd each other. In DFT's layers those groups do crowd each other. The assumption stands in for a real layer's defects and for reactions on top of it, so the groups' amounts can add up to more than a real face holds. One further run has a single group. Where a layer was calculated in two cells, and its lone fragment binds more strongly in the wider one than in the narrower, that gain is left out, as is any smaller repulsion."}, "checks_against_measurements": ["This model missed our pass mark against published processes (70% of each outcome right, and temperatures within 50 K, better than guessing their median and 75% in order). So did an earlier version, whose cases guided its changes. It ran at its own doses, on flat faces, and is fitted to no case, but wasn't built blind to any. Growth counted, self-limited or not, at any temperature that the paper tried, unless one foreign solid stayed favoured. The figures are rev-vdW-DF2's. Its new cases are too few for a pass. Of 6 processes that grew the metal, it grew it in 3, but all of those are just old cases with one more dose. In 6 that grew an oxide or a nitride, it grew no metal, but nothing else either. For 7 precursors, its temperatures of decomposition were a mean 219 K from the published ones (42% of the absolute temperature; +162 K with its sign), or 120 K (23%; +40 K) if their carbon can become graphite, against 85 K for guessing their median. Many of the published ones are only upper bounds, and one is disputed. On the old cases, which are no test of the changes, it grew the metal in 19 of the 24 that did (RPBE in 4, and rev-vdW-DF2 in 2 if every adsorbate crowds every other), and wrongly in 3 of the 11 that didn't. It was off by 78 K (16%; +58 K) in 18 lowest reported temperatures of growth, against 47 K for guessing, and by 267 K (50%; +255 K) in 8 of decomposition, or 126 K (24%; +37 K) with graphite, against 86 K. Temperatures outside 50 to 650 °C count as those ends, and without graphite 9 of the 15 precursors didn't decompose below 650 °C. Most of the processes that grew the metal burn the ligands of Ru, Rh or Ir, and none confirms the model's growth from a chloride, or of a silicide or an aluminide.", "The model also missed our pass mark on published processes for Co, Cu, Ni, Pt, W and four nitrides, with no silicide or aluminide among them. They were listed beforehand, but the model was then changed after runs on closely related cycles, and a few weren't calculated. In rev-vdW-DF2 it grew the metal in 13 of 15 that did (7 if every adsorbate crowds every other, and 4 in RPBE), though two of those were only a Cu precursor's own decomposition. The count stayed at 13 until more of nitrogen's steps were added, which made it 14, but that came after these results had been seen, so the gain is no test. It grew the metal in just 2 of 12 more that had been set aside as poorer tests. It grew a conducting nitride in 2 of 10 that did, and only from 450 °C. Of 28 that gave an oxide, another nitride or nothing, it wrongly grew the conductor in 11 (4 with that crowding), and nothing in 14. With O₂ or O₃ as the only co-reactant, all 12 processes of Co, Cu, Ni and W really gave oxides, but it gave the metal in 7. It was off by a mean 122 K (23% of the absolute temperature; +89 K with its sign) in 11 lowest reported temperatures of growth, most of all on the nitrides, against 79 K for guessing their median. In 11 temperatures of decomposition, many only bounds and none on Cu or Ni, it was off by 264 K (51%; +264 K), or 135 K (26%; +84 K) with graphite, against 66 K. Those figures count as 650 °C the 2 that didn't grow below that, and the 7 that didn't decompose (1 with graphite).", "Against the tabulated enthalpies of 26 whole reactions of 12 precursors (halides, carbonyls and RuO₄), for each molecule of precursor, the mean absolute error was 1.57 eV (47% of the mean size) in rev-vdW-DF2, 1.59 (47%) in r²SCAN+rVV10, 1.94 (57%) in optB88-vdW and 1.76 (52%) in RPBE. Every one was too far uphill in every method, so the methods' spread doesn't show this error. VASP repeated three of them in all but RPBE, and was a further 0.05 to 0.36 eV uphill (2% to 13% of the error). In rev-vdW-DF2, 93 differences between them of over 0.3 eV (5.1 on average) were 15% off, and 95% had the right sign. So rev-vdW-DF2 missed our pass mark (0.5 eV and 15%). For 3 that burn two precursors' ligands, the mean absolute error was 5.53 eV (8.9% of the mean size) in rev-vdW-DF2, 4.46 (7.1%) in r²SCAN+rVV10, 5.67 (9.1%) in optB88-vdW and 4.88 (7.8%) in RPBE. So rev-vdW-DF2 missed our pass mark (the same).", "Against 15 barriers of small molecules on Ru, Rh, Ir and NiAl, derived from measurements (three are those of functionals that match molecular beams, one of them RPBE), the mean absolute error was 0.41 eV (46% of the mean size) in rev-vdW-DF2, 0.50 (55%) in r²SCAN+rVV10, 0.35 (39%) in optB88-vdW and 0.16 (18%) in RPBE. On average rev-vdW-DF2 put the 7 from the gas 0.56 eV (77%) too low, the 5 splittings on the surface 0.29 eV (31%) too low and the 3 recombinations 0.28 eV (22%) too high. In rev-vdW-DF2, 29 differences between them of over 0.2 eV (0.87 on average) were 58% off, and 86% had the right sign. So rev-vdW-DF2 missed our pass mark (0.2 eV and 25%, with differences under 50% off and 85% right in sign). RPBE met it. Trends between faces are barely tested. No measured case had a halogen, a precursor or a large ligand, or was on Mo or a silicide.", "Against 9 binding energies of H, O and small molecules on Ru, Rh and Ir, derived from measurements, the mean absolute error was 0.33 eV (29% of the mean size) in rev-vdW-DF2, 0.49 (43%) in r²SCAN+rVV10, 0.33 (29%) in optB88-vdW and 0.29 (25%) in RPBE. In rev-vdW-DF2, all of them were too strong. RPBE's error is mostly that of NH₃ and two alkanes, which it binds too weakly or not at all. In rev-vdW-DF2, 7 differences between them of over 0.2 eV (0.61 on average) were 25% off, and 100% had the right sign. So rev-vdW-DF2 missed our pass mark (0.2 eV and 25%, with differences under 50% off and 85% right in sign). Trends between faces are barely tested. No measured case had a halogen, a precursor or a large ligand, or was on Mo or a compound."], "this_network": {"fragments": 110, "steps": {"with a saddle": 141, "with no saddle on their lowest proposed path": 3, "with an estimated top": 4, "dropped, since a fragment of theirs falls apart by itself": 1}, "layers": 14}, "how_steps_are_given": "Each functional's list is the reaction energy and the barrier (electronic, in eV), and log10 of the rate constant per second at 200, 300 and 400 °C. All are for the bare face, and count from reactants that lie apart, so crowding changes them. A rate is the constant times each reactant's coverage, and a landing's is for one site at its dose's pressure. The bonds and the prefactor are rev-vdW-DF2's, and the prefactor goes with the electronic barrier at 300 °C. The lists of fastest steps rank only scissions, chosen transfers and desorption, and not additions or most other reverse steps, which may be faster.", "cycle": {"simulation": "rev-vdW-DF2's at 400 °C", "outcome": "the cycles deposit an excess of the co-reactant's metal, with solid C favoured; the co-reactant by itself, from the clean face, goes on depositing its own metal", "route": "A closed route for one unit of film, which doesn't run at any useful rate. It's pieced together from the commonest steps in any of that simulation's cycles, with a preference for taking up a co-reactant and for ordinary by-products.", "net": {"reaction": "Ru(acac)3(g) + 2 AlH(CH3)2(g) → RuAl(s) + AlH2(acac)(g) + 2 CHCCCH(g) + 4 CO(g) + 7 H2(g) + 2 CH4(g)", "electronic energy, and free energy at 200, 300 and 400 °C with each gas at 1 bar, in eV": {"rev-vdW-DF2": [11.04, 0.86, -0.88, -2.63], "r²SCAN+rVV10": [12.44, 2.26, 0.51, -1.24], "optB88-vdW": [10.9, 0.72, -1.02, -2.77], "RPBE": [9.21, -0.97, -2.71, -4.46]}, "agreement": "The functionals disagree on the sign at 300 °C, where they differ by up to 3.22 eV, or 252% of its mean size.", "by_other_methods": {"about": "Enthalpy at 298 K, partly from measurement. The gases and the solid's free atoms are in each method, in Gaussians, with rev-vdW-DF2's vibrations. The atoms condense by their elements' measured enthalpies of sublimation (CRC Handbook, 2000), and a compound forms from its elements in rev-vdW-DF2. It has no spin–orbit coupling, whose lowering of a heavy atom would put deposition further downhill. No rate or simulation uses it. Against the tabulated enthalpies of 12 reductions of gaseous halides and oxides by H₂, the mean absolute error was 0.46 eV (20% of the mean size) in ωB97M-V, 0.55 (23%) in ωB97M(2) and 0.35 (15%) in CCSD(T). So ωB97M-V missed our pass mark (0.5 eV and 15%). On the 26 reactions by which the slabs' methods were checked, the mean absolute error was 0.72 eV (21% of the mean size) in ωB97M-V, 0.85 (25%) in ωB97M(2) and 0.32 (9.4%) in CCSD(T). On the 3 that burn ligands, the mean absolute error was 1.68 eV (2.7% of the mean size) in ωB97M-V, 1.68 (2.7%) in ωB97M(2) and 0.32 (2.1%) in CCSD(T) (on the 1 that gave a value). No scored case had Rh or Ir.", "enthalpy_at_25_°C_eV": {"ωB97M-V": 8.49, "ωB97M(2)": 8.46}}}, "doses": [{"dose": "Ru(acac)3", "sum": "2/5 RuAl6(s) + Ru(acac)3(g) → 7/5 RuAl(s) + Al(acac)* + 3/2 CCCC* + 4 CO(g) + 7 H2(g)", "steps": [{"step": "Ru(acac)3(g) → Ru(acac)3*", "rev-vdW-DF2": [-3.98, 0.0, 3.6, 3.6, 3.5], "r²SCAN+rVV10": [-4.4, 0.0, 3.6, 3.6, 3.5], "optB88-vdW": [-4.01, 0.0, 3.6, 3.6, 3.5], "RPBE": [0.01, 0.01, -5.8, -5.8, -5.7]}, {"step": "Ru(acac)3* → Ru(acac)2* + acac*", "rev-vdW-DF2": [-1.2, 0.38, 8.3, 9.0, 9.5], "r²SCAN+rVV10": [-1.26, 0.37, 8.4, 9.1, 9.6], "optB88-vdW": [-0.9, 0.5, 6.9, 7.9, 8.5], "RPBE": [-0.43, 0.23, 9.8, 10.2, 10.6], "bonds_at_the_saddle": "Ru–O 3.01 Å", "log10_prefactor": 12.3}, {"step": "Ru(acac)2* → Ru(CH3C(O)CHC(CH2)O)(acac)* + H*", "rev-vdW-DF2": [-0.44, 0.66, 9.2, 10.3, 11.1], "r²SCAN+rVV10": [-0.42, 0.66, 9.2, 10.3, 11.1], "optB88-vdW": [-0.51, 0.58, 10.1, 11.0, 11.7], "RPBE": [-1.0, 0.08, 13.0, 13.1, 13.1], "bonds_at_the_saddle": "C–H 1.44 Å", "log10_prefactor": 16.1}, {"step": "Ru(CH3C(O)CHC(CH2)O)(acac)* → Ru(acac)* + CH3C(O)CHC(CH2)O*", "rev-vdW-DF2": [0.06, 0.71, 5.4, 6.8, 7.7], "r²SCAN+rVV10": [0.02, 0.62, 6.4, 7.6, 8.4], "optB88-vdW": [0.19, 0.72, 5.3, 6.7, 7.6], "RPBE": [0.53, 0.56, 6.8, 7.8, 8.6], "bonds_at_the_saddle": "Ru–O 2.92 Å", "log10_prefactor": 13.0}, {"step": "Ru(acac)* → Ru(CH3C(O)CHC(CH2)O)* + H*", "rev-vdW-DF2": [-0.5, 0.27, 11.1, 11.3, 11.5], "r²SCAN+rVV10": [-0.69, 0.17, 12.1, 12.1, 12.2], "optB88-vdW": [-0.34, 0.36, 10.1, 10.5, 10.8], "RPBE": [-0.29, 0.46, 9.0, 9.6, 10.0], "bonds_at_the_saddle": "C–H 1.44 Å", "log10_prefactor": 13.6}, {"step": "Ru(CH3C(O)CHC(CH2)O)* → Ru* + CH3C(O)CHC(CH2)O*", "rev-vdW-DF2": [0.28, 0.7, 5.6, 6.9, 7.9], "r²SCAN+rVV10": [0.34, 0.7, 5.5, 6.9, 7.8], "optB88-vdW": [0.21, 0.61, 6.5, 7.7, 8.5], "RPBE": [0.36, 0.79, 4.6, 6.1, 7.2], "bonds_at_the_saddle": "Ru–O 2.33 Å", "log10_prefactor": 13.1}, {"step": "CH3C(O)CHC(CH2)O* → CH2C(O)CHC(CH2)O* + H*", "times": "2", "rev-vdW-DF2": [-0.16, 0.41, 9.8, 10.3, 10.7], "r²SCAN+rVV10": [-0.25, 0.29, 11.1, 11.4, 11.6], "optB88-vdW": [-0.07, 0.53, 8.6, 9.3, 9.8], "RPBE": [0.04, 0.47, 9.2, 9.8, 10.2], "bonds_at_the_saddle": "C–H 1.42 Å", "log10_prefactor": 13.9}, {"step": "CH2C(O)CHC(CH2)O* → CH2C(O)CHC(CH)O* + H*", "times": "2", "rev-vdW-DF2": [-0.18, 0.29, 11.3, 11.6, 11.8], "r²SCAN+rVV10": [-0.35, 0.21, 12.2, 12.4, 12.5], "optB88-vdW": [-0.13, 0.35, 10.6, 11.1, 11.4], "RPBE": [-0.26, 0.22, 12.1, 12.3, 12.4], "bonds_at_the_saddle": "C–H 1.61 Å", "log10_prefactor": 14.2}, {"step": "CH2C(O)CHC(CH)O* → CH2CCHC(CH)O* + O*", "times": "2", "rev-vdW-DF2": [-0.4, 0.85, 4.6, 6.1, 7.1], "r²SCAN+rVV10": [-0.44, 0.8, 5.2, 6.5, 7.5], "optB88-vdW": [-0.42, 0.88, 4.3, 5.8, 6.9], "RPBE": [-0.23, 0.94, 3.6, 5.2, 6.4], "bonds_at_the_saddle": "C–O 1.91 Å", "log10_prefactor": 13.5}, {"step": "CH2CCHC(CH)O* → CH2CCHCO* + CH*", "times": "2", "rev-vdW-DF2": [-0.32, 0.49, 8.3, 9.2, 9.8], "r²SCAN+rVV10": [-0.53, 0.4, 9.3, 10.0, 10.5], "optB88-vdW": [-0.2, 0.56, 7.6, 8.6, 9.3], "RPBE": [-0.36, 0.5, 8.3, 9.1, 9.8], "bonds_at_the_saddle": "C–C 1.99 Å", "log10_prefactor": 13.5}, {"step": "CH2CCHCO* → CHCCHCO* + H*", "times": "2", "rev-vdW-DF2": [-0.62, 0.08, 13.0, 13.0, 13.1], "r²SCAN+rVV10": [-0.71, 0.07, 13.0, 13.1, 13.1], "optB88-vdW": [-0.58, 0.12, 12.5, 12.6, 12.7], "RPBE": [-0.58, 0.1, 12.7, 12.8, 12.9], "bonds_at_the_saddle": "C–H 1.47 Å", "log10_prefactor": 13.7}, {"step": "CHCCHCO* → CHCCH* + CO*", "times": "2", "rev-vdW-DF2": [-0.19, 0.71, 6.3, 7.6, 8.5], "r²SCAN+rVV10": [-0.2, 0.75, 5.9, 7.3, 8.2], "optB88-vdW": [-0.2, 0.71, 6.3, 7.6, 8.5], "RPBE": [-0.5, 0.47, 8.9, 9.7, 10.3], "bonds_at_the_saddle": "C–C 1.81 Å", "log10_prefactor": 13.9}, {"step": "CHCCH* → CHCC* + H*", "times": "2", "rev-vdW-DF2": [-0.28, 0.6, 8.1, 9.0, 9.7], "r²SCAN+rVV10": [-0.42, 0.56, 8.5, 9.4, 10.0], "optB88-vdW": [-0.26, 0.63, 7.8, 8.8, 9.5], "RPBE": [-0.22, 0.66, 7.4, 8.5, 9.3], "bonds_at_the_saddle": "C–H 1.53 Å", "log10_prefactor": 14.3}, {"step": "CHCC* → CCC* + H*", "times": "2", "rev-vdW-DF2": [0.17, 0.91, 4.9, 6.4, 7.4], "r²SCAN+rVV10": [0.06, 0.89, 5.1, 6.6, 7.6], "optB88-vdW": [0.23, 0.98, 4.1, 5.7, 6.9], "RPBE": [0.24, 0.98, 4.1, 5.8, 6.9], "bonds_at_the_saddle": "C–H 1.55 Å", "log10_prefactor": 14.4}, {"step": "CCC* → C2* + C*", "times": "1/2", "rev-vdW-DF2": [-0.3, 1.0, 2.8, 4.6, 5.9], "r²SCAN+rVV10": [-0.37, 1.02, 2.6, 4.4, 5.7], "optB88-vdW": [-0.32, 1.0, 2.7, 4.6, 5.9], "RPBE": [-0.2, 1.02, 2.6, 4.4, 5.7], "bonds_at_the_saddle": "C–C 1.98 Å", "log10_prefactor": 13.4}, {"step": "2/9 RuAl6(s) → 1/9 Ru2Al3(s) + Al*", "times": "9/10", "reaction_energy_eV": {"rev-vdW-DF2": -0.76, "r²SCAN+rVV10": -0.75, "optB88-vdW": -0.79, "RPBE": -0.51}}, {"step": "Ru2Al3(s) → 2 RuAl(s) + Al*", "times": "1/10", "reaction_energy_eV": {"rev-vdW-DF2": -0.04, "r²SCAN+rVV10": 0.12, "optB88-vdW": -0.08, "RPBE": 0.21}}, {"step": "4/11 RuAl6(s) → 1/11 Ru4Al13(s) + Al*", "times": "11/20", "reaction_energy_eV": {"rev-vdW-DF2": -0.85, "r²SCAN+rVV10": -0.86, "optB88-vdW": -0.9, "RPBE": -0.61}}, {"step": "1/9 Ru4Al13(s) → 4/9 RuAl(s) + Al*", "times": "9/20", "reaction_energy_eV": {"rev-vdW-DF2": -0.48, "r²SCAN+rVV10": -0.43, "optB88-vdW": -0.5, "RPBE": -0.24}}, {"step": "Al* + acac* → Al(acac)*", "note": "Its top is the highest of several saddles.", "rev-vdW-DF2": [-0.43, 0.76, 5.5, 6.9, 7.9], "r²SCAN+rVV10": [-0.45, 0.84, 4.6, 6.2, 7.2], "optB88-vdW": [-0.59, 0.73, 5.8, 7.1, 8.1], "RPBE": [-1.57, 0.79, 5.2, 6.7, 7.7], "bonds_at_the_saddle": "Al–O 2.69 Å", "log10_prefactor": 13.6}, {"step": "C2* → 2 C*", "times": "1/2", "rev-vdW-DF2": [-0.73, 1.11, 1.5, 3.5, 4.9], "r²SCAN+rVV10": [-0.88, 1.13, 1.3, 3.4, 4.8], "optB88-vdW": [-0.63, 1.2, 0.5, 2.7, 4.2], "RPBE": [-0.8, 1.32, -0.7, 1.7, 3.4], "bonds_at_the_saddle": "C–C 1.94 Å", "log10_prefactor": 13.3}, {"step": "CH* → C* + H*", "times": "2", "rev-vdW-DF2": [-0.02, 0.95, 4.3, 5.9, 7.0], "r²SCAN+rVV10": [-0.11, 0.96, 4.2, 5.8, 6.9], "optB88-vdW": [0.02, 1.0, 3.8, 5.5, 6.6], "RPBE": [0.03, 1.01, 3.7, 5.4, 6.6], "bonds_at_the_saddle": "C–H 1.61 Å", "log10_prefactor": 14.3}, {"step": "CCC* + C* → CCCC*", "times": "3/2", "rev-vdW-DF2": [0.07, 1.35, -1.5, 1.0, 2.8], "r²SCAN+rVV10": [0.18, 1.47, -2.8, 0.0, 1.9], "optB88-vdW": [0.06, 1.36, -1.6, 0.9, 2.7], "RPBE": [0.12, 1.35, -1.5, 1.0, 2.8], "bonds_at_the_saddle": "C–C 1.96 Å", "log10_prefactor": 12.9}, {"step": "C* + O* → CO*", "times": "2", "rev-vdW-DF2": [0.01, 1.74, -5.5, -2.3, 0.0], "r²SCAN+rVV10": [0.24, 1.99, -8.2, -4.5, -1.9], "optB88-vdW": [-0.01, 1.74, -5.5, -2.3, 0.0], "RPBE": [-0.45, 1.68, -4.8, -1.7, 0.5], "bonds_at_the_saddle": "C–O 1.71 Å", "log10_prefactor": 13.0}, {"step": "CO* → CO(g)", "times": "4", "rev-vdW-DF2": [2.26, 2.26, -7.7, -3.7, -0.9], "r²SCAN+rVV10": [2.42, 2.42, -9.4, -5.1, -2.1], "optB88-vdW": [2.2, 2.2, -7.1, -3.2, -0.5], "RPBE": [1.9, 1.9, -3.9, -0.5, 1.8], "log10_prefactor": 16.2}, {"step": "2 H* → H2*", "times": "7", "rev-vdW-DF2": [0.52, 0.54, 7.8, 8.9, 9.7], "r²SCAN+rVV10": [0.66, 0.67, 6.3, 7.7, 8.7], "optB88-vdW": [0.5, 0.53, 8.0, 9.1, 9.9], "RPBE": [0.49, 0.51, 8.1, 9.2, 10.0], "bonds_at_the_saddle": "H–H 1.18 Å", "log10_prefactor": 13.7}, {"step": "H2* → H2(g)", "times": "7", "rev-vdW-DF2": [0.78, 0.78, 6.4, 7.8, 8.7], "r²SCAN+rVV10": [0.94, 0.94, 4.7, 6.4, 7.5], "optB88-vdW": [0.69, 0.69, 7.4, 8.6, 9.4], "RPBE": [0.56, 0.56, 8.7, 9.7, 10.4], "log10_prefactor": 14.7}, {"step": "Ru* → Ru(s)", "reaction_energy_eV": {"rev-vdW-DF2": -1.53, "r²SCAN+rVV10": -1.58, "optB88-vdW": -1.46, "RPBE": -1.42}}, {"step": "Ru(s) + Al* → RuAl(s)", "reaction_energy_eV": {"rev-vdW-DF2": -0.38, "r²SCAN+rVV10": -0.54, "optB88-vdW": -0.37, "RPBE": -0.63}}]}, {"dose": "AlH(CH3)2", "sum": "2/5 RuAl(s) + Al(acac)* + 2 AlH(CH3)2(g) + 3/2 CCCC* → 2/5 RuAl6(s) + AlH2(acac)(g) + 2 CHCCCH(g) + 2 CH4(g)", "steps": [{"step": "AlH(CH3)2(g) → AlH(CH3)2*", "times": "2", "rev-vdW-DF2": [-2.81, 0.0, 3.7, 4.8, 4.9], "r²SCAN+rVV10": [-3.19, 0.0, 2.7, 4.1, 4.8], "optB88-vdW": [-2.68, 0.0, 3.6, 4.7, 4.9], "RPBE": [-1.97, 0.0, 4.6, 5.0, 4.9]}, {"step": "AlH(CH3)2* → Al(CH3)2* + H*", "times": "2", "rev-vdW-DF2": [-0.1, 0.3, 11.8, 12.3, 12.6], "r²SCAN+rVV10": [-0.13, 0.41, 10.6, 11.3, 11.8], "optB88-vdW": [-0.07, 0.24, 12.3, 12.7, 13.0], "RPBE": [-0.05, 0.23, 12.5, 12.9, 13.1], "bonds_at_the_saddle": "Al–H 2.46 Å", "log10_prefactor": 14.9}, {"step": "Al(CH3)2* → Al(CH3)* + CH3*", "times": "2", "note": "Its lowest proposed path had no saddle. Any further barrier is the height of a pose on that path over the lowest one.", "rev-vdW-DF2": [-0.22, 0.0, 12.2, 12.2, 12.2], "r²SCAN+rVV10": [-0.26, 0.0, 12.2, 12.2, 12.2], "optB88-vdW": [-0.15, 0.0, 12.2, 12.2, 12.2], "RPBE": [-0.13, 0.0, 12.2, 12.2, 12.2], "log10_prefactor": 12.2}, {"step": "Al(CH3)* → Al* + CH3*", "times": "2", "rev-vdW-DF2": [0.32, 0.88, 2.7, 4.2, 5.3], "r²SCAN+rVV10": [0.33, 0.97, 1.7, 3.4, 4.7], "optB88-vdW": [0.43, 0.94, 2.0, 3.7, 4.9], "RPBE": [0.76, 1.21, -0.9, 1.3, 2.9], "bonds_at_the_saddle": "Al–C 2.45 Å", "log10_prefactor": 12.0}, {"step": "CH3* → CH2* + H*", "times": "2", "rev-vdW-DF2": [-0.27, 0.3, 10.8, 11.2, 11.5], "r²SCAN+rVV10": [-0.37, 0.31, 10.6, 11.1, 11.4], "optB88-vdW": [-0.24, 0.33, 10.4, 10.9, 11.2], "RPBE": [-0.24, 0.32, 10.6, 11.1, 11.4], "bonds_at_the_saddle": "C–H 1.59 Å", "log10_prefactor": 13.8}, {"step": "CH2* → CH* + H*", "times": "2", "rev-vdW-DF2": [-0.67, 0.2, 11.9, 12.1, 12.3], "r²SCAN+rVV10": [-0.82, 0.18, 12.1, 12.3, 12.4], "optB88-vdW": [-0.6, 0.26, 11.2, 11.5, 11.8], "RPBE": [-0.61, 0.24, 11.5, 11.7, 12.0], "bonds_at_the_saddle": "C–H 1.40 Å", "log10_prefactor": 13.9}, {"step": "CH* → C* + H*", "times": "2", "values": "as above"}, {"step": "Al(acac)* + H* → AlH(acac)*", "rev-vdW-DF2": [-0.19, 0.0, 13.0, 13.1, 13.1], "r²SCAN+rVV10": [-0.2, 0.0, 13.0, 13.1, 13.1], "optB88-vdW": [-0.22, 0.0, 13.0, 13.1, 13.1], "RPBE": [-0.17, 0.0, 13.0, 13.1, 13.1], "bonds_at_the_saddle": "Al–H 2.55 Å", "log10_prefactor": 13.1}, {"step": "AlH(acac)* + H* → AlH2(acac)*", "rev-vdW-DF2": [-0.08, 0.0, 13.0, 13.1, 13.1], "r²SCAN+rVV10": [-0.06, 0.0, 13.0, 13.1, 13.1], "optB88-vdW": [-0.09, 0.0, 13.0, 13.1, 13.1], "RPBE": [-0.18, 0.0, 13.0, 13.1, 13.1], "bonds_at_the_saddle": "Al–H 2.46 Å", "log10_prefactor": 13.1}, {"step": "AlH2(acac)* → AlH2(acac)(g)", "rev-vdW-DF2": [3.76, 3.76, -21.6, -14.7, -10.0], "r²SCAN+rVV10": [4.24, 4.24, -26.7, -19.0, -13.6], "optB88-vdW": [3.65, 3.65, -20.4, -13.7, -9.1], "RPBE": [2.87, 2.87, -12.1, -6.9, -3.3], "log10_prefactor": 18.4}, {"step": "CH3* + H* → CH4*", "times": "2", "rev-vdW-DF2": [0.2, 0.79, 5.4, 7.0, 8.2], "r²SCAN+rVV10": [0.37, 0.97, 3.5, 5.5, 6.8], "optB88-vdW": [0.04, 0.73, 6.1, 7.6, 8.7], "RPBE": [-0.13, 0.62, 7.3, 8.6, 9.5], "bonds_at_the_saddle": "C–H 1.55 Å", "log10_prefactor": 14.0}, {"step": "CH4* → CH4(g)", "times": "2", "rev-vdW-DF2": [0.2, 0.2, 11.3, 11.5, 11.6], "r²SCAN+rVV10": [0.25, 0.25, 10.7, 11.0, 11.2], "optB88-vdW": [0.22, 0.22, 11.0, 11.3, 11.4], "RPBE": [-0.13, 0.0, 13.0, 13.1, 13.1], "log10_prefactor": 13.2}, {"step": "2 C* → C2*", "times": "1/2", "rev-vdW-DF2": [0.73, 1.85, -7.6, -4.2, -1.8], "r²SCAN+rVV10": [0.88, 2.01, -9.4, -5.6, -3.0], "optB88-vdW": [0.63, 1.83, -7.5, -4.1, -1.7], "RPBE": [0.8, 2.12, -10.5, -6.5, -3.8], "bonds_at_the_saddle": "C–C 1.94 Å", "log10_prefactor": 12.0}, {"step": "C2* + C* → CCC*", "times": "1/2", "rev-vdW-DF2": [0.3, 1.3, -0.9, 1.5, 3.2], "r²SCAN+rVV10": [0.37, 1.39, -1.9, 0.7, 2.5], "optB88-vdW": [0.32, 1.32, -1.2, 1.3, 3.0], "RPBE": [0.2, 1.22, -0.1, 2.1, 3.7], "bonds_at_the_saddle": "C–C 1.98 Å", "log10_prefactor": 12.9}, {"step": "CCC* + C* → CCCC*", "times": "1/2", "values": "as above"}, {"step": "CCCC* + H* → CHCCC*", "times": "2", "rev-vdW-DF2": [0.07, 0.71, 5.9, 7.2, 8.1], "r²SCAN+rVV10": [0.16, 0.81, 4.8, 6.3, 7.4], "optB88-vdW": [0.04, 0.72, 5.8, 7.1, 8.0], "RPBE": [0.01, 0.7, 6.0, 7.3, 8.2], "bonds_at_the_saddle": "C–H 1.56 Å", "log10_prefactor": 13.4}, {"step": "CHCCC* + H* → CHCCCH*", "times": "2", "rev-vdW-DF2": [-0.15, 0.72, 5.5, 6.9, 7.8], "r²SCAN+rVV10": [0.03, 0.88, 3.7, 5.4, 6.6], "optB88-vdW": [-0.19, 0.75, 5.2, 6.6, 7.6], "RPBE": [-0.26, 0.66, 6.1, 7.3, 8.2], "bonds_at_the_saddle": "C–H 1.52 Å", "log10_prefactor": 13.2}, {"step": "CHCCCH* → CHCCCH(g)", "times": "2", "rev-vdW-DF2": [4.14, 4.14, -25.5, -17.8, -12.5], "r²SCAN+rVV10": [4.59, 4.59, -30.3, -21.8, -15.8], "optB88-vdW": [3.83, 3.83, -22.2, -15.1, -10.1], "RPBE": [2.97, 2.97, -13.1, -7.6, -3.7], "log10_prefactor": 18.6}, {"step": "1/5 RuAl(s) + Al* → 1/5 RuAl6(s)", "times": "2", "reaction_energy_eV": {"rev-vdW-DF2": 0.69, "r²SCAN+rVV10": 0.67, "optB88-vdW": 0.72, "RPBE": 0.44}}]}]}, "competing_reactions": {"fastest_steps_of_each_reactant_and_ligand": {"Ru(acac)3*": [{"step": "Ru(acac)3* → Ru(CH3C(O)CHC(CH2)O)(acac)2* + H*", "rev-vdW-DF2": [-0.62, 0.32, 10.2, 10.5, 10.8], "r²SCAN+rVV10": [-0.81, 0.26, 10.8, 11.0, 11.2], "optB88-vdW": [-0.34, 0.45, 8.8, 9.4, 9.8], "RPBE": [0.42, 0.62, 6.9, 7.9, 8.5], "bonds_at_the_saddle": "C–H 1.46 Å", "log10_prefactor": 13.3}, {"step": "Ru(acac)3* → Ru(acac)2* + acac*", "values": "as above"}, {"step": "Ru(acac)3* + H* → Ru(acac)2* + Hacac*", "note": "Its top isn't a converged saddle, but is held where a learned potential's was.", "rev-vdW-DF2": [-0.41, 1.5, -1.4, 1.3, 3.1], "r²SCAN+rVV10": [-0.29, 1.6, -2.5, 0.4, 2.4], "optB88-vdW": [-0.1, 1.59, -2.3, 0.5, 2.5], "RPBE": [0.32, 1.9, -5.7, -2.3, 0.1], "log10_prefactor": 14.4}, {"step": "Ru(acac)3* → Ru(acac)3(g)", "rev-vdW-DF2": [3.98, 3.98, -20.1, -12.7, -7.5], "r²SCAN+rVV10": [4.4, 4.4, -24.6, -16.4, -10.6], "optB88-vdW": [4.01, 4.01, -20.4, -12.9, -7.7], "RPBE": [-0.01, 0.0, 13.0, 13.1, 13.1], "log10_prefactor": 22.3}], "AlH(CH3)2*": [{"step": "AlH(CH3)2* → Al(CH3)2* + H*", "values": "as above"}, {"step": "AlH(CH3)2* → AlH(CH3)* + CH3*", "rev-vdW-DF2": [-0.41, 0.06, 12.1, 12.2, 12.3], "r²SCAN+rVV10": [-0.47, 0.07, 12.0, 12.1, 12.2], "optB88-vdW": [-0.32, 0.07, 12.0, 12.1, 12.2], "RPBE": [-0.29, 0.07, 12.0, 12.1, 12.2], "bonds_at_the_saddle": "Al–C 2.26 Å", "log10_prefactor": 12.8}, {"step": "AlH(CH3)2* → AlH(CH3)2(g)", "rev-vdW-DF2": [2.81, 2.81, -11.5, -6.5, -3.0], "r²SCAN+rVV10": [3.19, 3.19, -15.6, -9.9, -5.8], "optB88-vdW": [2.68, 2.68, -10.1, -5.4, -2.0], "RPBE": [1.97, 1.97, -2.6, 0.9, 3.3], "log10_prefactor": 18.2}], "acac*": [{"step": "acac* → CH3C(O)CHC(CH2)O* + H*", "rev-vdW-DF2": [-0.18, 0.48, 8.9, 9.6, 10.1], "r²SCAN+rVV10": [-0.32, 0.3, 10.8, 11.2, 11.4], "optB88-vdW": [-0.11, 0.57, 7.9, 8.8, 9.4], "RPBE": [-0.02, 0.64, 7.1, 8.1, 8.8], "bonds_at_the_saddle": "C–H 1.52 Å", "log10_prefactor": 13.8}, {"step": "acac* → CH3CCHC(CH3)O* + O*", "rev-vdW-DF2": [-0.51, 0.51, 8.3, 9.1, 9.8], "r²SCAN+rVV10": [-0.71, 0.58, 7.5, 8.5, 9.2], "optB88-vdW": [-0.53, 0.45, 8.9, 9.6, 10.2], "RPBE": [-0.45, 0.55, 7.8, 8.8, 9.5], "bonds_at_the_saddle": "C–O 1.94 Å", "log10_prefactor": 13.6}, {"step": "acac* → CH3C(CH)O* + CH3CO*", "rev-vdW-DF2": [-0.35, 0.74, 6.1, 7.4, 8.3], "r²SCAN+rVV10": [-0.51, 0.77, 5.7, 7.1, 8.1], "optB88-vdW": [-0.3, 0.77, 5.8, 7.1, 8.1], "RPBE": [-0.47, 0.64, 7.1, 8.3, 9.1], "bonds_at_the_saddle": "C–C 1.81 Å", "log10_prefactor": 13.9}], "CH3*": [{"step": "CH3* → CH2* + H*", "values": "as above"}, {"step": "CH3* → CH3(g)", "rev-vdW-DF2": [2.2, 2.2, -6.2, -2.2, 0.5], "r²SCAN+rVV10": [2.17, 2.17, -5.8, -1.9, 0.8], "optB88-vdW": [2.08, 2.08, -4.8, -1.1, 1.5], "RPBE": [1.58, 1.58, 0.4, 3.2, 5.2], "log10_prefactor": 17.1}]}, "the_precursor_alone": {"about": "One dose and purge of the precursor on the clean face at 400 °C, in rev-vdW-DF2's simulation.", "gases_given_off_less_taken_up_per_nm2": {"H2(g)": 19, "CO(g)": 11, "Ru(acac)3(g)": -2.1, "CO2(g)": 0.12}, "left_on_each_nm2": {"CCCC*": 4.0, "Al(acac)*": 0.98, "Al*": 0.15, "CCC*": 0.11, "C*": 0.084}, "one_of_its_routes": "RuAl(s) + Ru(acac)3(g) → 2 Ru(s) + Al(acac)* + 3/2 CCCC* + 4 CO(g) + 7 H2(g)", "steps": [{"step": "Ru(acac)3(g) → Ru(acac)3*", "values": "as above"}, {"step": "Ru(acac)3* → Ru(acac)2* + acac*", "values": "as above"}, {"step": "Ru(acac)2* → Ru(CH3C(O)CHC(CH2)O)(acac)* + H*", "values": "as above"}, {"step": "Ru(CH3C(O)CHC(CH2)O)(acac)* → Ru(acac)* + CH3C(O)CHC(CH2)O*", "values": "as above"}, {"step": "Ru(acac)* → Ru(CH3C(O)CHC(CH2)O)* + H*", "values": "as above"}, {"step": "Ru(CH3C(O)CHC(CH2)O)* → Ru* + CH3C(O)CHC(CH2)O*", "values": "as above"}, {"step": "CH3C(O)CHC(CH2)O* → CH2C(O)CHC(CH2)O* + H*", "times": "2", "values": "as above"}, {"step": "CH2C(O)CHC(CH2)O* → CH2C(O)CHC(CH)O* + H*", "times": "2", "values": "as above"}, {"step": "CH2C(O)CHC(CH)O* → CH2CCHC(CH)O* + O*", "times": "2", "values": "as above"}, {"step": "CH2CCHC(CH)O* → CH2CCHCO* + CH*", "times": "2", "values": "as above"}, {"step": "CH2CCHCO* → CHCCHCO* + H*", "times": "2", "values": "as above"}, {"step": "CHCCHCO* → CHCCH* + CO*", "times": "2", "values": "as above"}, {"step": "CHCCH* → CHCC* + H*", "times": "2", "values": "as above"}, {"step": "CHCC* → CCC* + H*", "times": "2", "values": "as above"}, {"step": "CCC* → C2* + C*", "times": "1/2", "values": "as above"}, {"step": "C2* → 2 C*", "times": "1/2", "values": "as above"}, {"step": "CH* → C* + H*", "times": "2", "values": "as above"}, {"step": "CCC* + C* → CCCC*", "times": "3/2", "values": "as above"}, {"step": "C* + O* → CO*", "times": "2", "values": "as above"}, {"step": "CO* → CO(g)", "times": "4", "values": "as above"}, {"step": "2 H* → H2*, with no saddle by assumption", "times": "7", "note": "Many starts of H2* fell apart as they relaxed on the learned potential PET-MAD, so the simulation lets it split and rejoin with no saddle, beside any path that has one. DFT didn't test that.", "reaction_energy_eV": {"rev-vdW-DF2": 0.52, "r²SCAN+rVV10": 0.66, "optB88-vdW": 0.5, "RPBE": 0.49}}, {"step": "H2* → H2(g)", "times": "7", "values": "as above"}, {"step": "Ru* → Ru(s)", "values": "as above"}, {"step": "RuAl(s) → Ru(s) + Al*", "reaction_energy_eV": {"rev-vdW-DF2": 0.38, "r²SCAN+rVV10": 0.54, "optB88-vdW": 0.37, "RPBE": 0.63}}, {"step": "Al* + acac* → Al(acac)*", "values": "as above"}]}, "by_thermodynamics": {"about": "Each reactant's most favourable overall reaction by itself or with the film, whatever its rate, among the calculated solids and this network's gases, by rev-vdW-DF2's free energy at 300 °C.", "Ru(acac)3": {"reaction": "4 RuAl(s) + Ru(acac)3(g) → 2 Al2O3(s) + 5 Ru(s) + 39/4 C(s) + 21/4 CH4(g)", "electronic energy, and free energy at 200, 300 and 400 °C with each gas at 1 bar, in eV": {"rev-vdW-DF2": [-19.97, -21.89, -22.2, -22.49], "r²SCAN+rVV10": [-20.81, -22.72, -23.04, -23.33], "optB88-vdW": [-20.87, -22.78, -23.1, -23.39], "RPBE": [-15.9, -17.81, -18.13, -18.42]}, "agreement": "The functionals agree on the sign at 300 °C, where they differ by up to 4.97 eV, or 23% of its mean size."}, "AlH(CH3)2": {"reaction": "2 RuAl(s) + AlH(CH3)2(g) → Ru2Al3(s) + 1/4 C(s) + 7/4 CH4(g)", "electronic energy, and free energy at 200, 300 and 400 °C with each gas at 1 bar, in eV": {"rev-vdW-DF2": [-2.38, -2.33, -2.35, -2.35], "r²SCAN+rVV10": [-2.65, -2.59, -2.61, -2.62], "optB88-vdW": [-2.22, -2.17, -2.18, -2.19], "RPBE": [-2.33, -2.28, -2.3, -2.3]}, "agreement": "The functionals agree on the sign at 300 °C, where they differ by up to 0.43 eV, or 18% of its mean size."}}, "decomposition_in_the_gas": {"method": "Single points in Gaussian bases in our DFT code, on PBE0-D3(BJ) structures, for the single steps that a search with the learned potential OrbMol-v2 found likeliest. Saddles have transition-state theory's rates, and bonds that break without one a ceiling, from rejoining at every collision. The rates are for 10 Pa of the vapour in 100 Pa of N2, and are forward ones alone, so less is lost where the products rejoin. Surfaces, chains and routes of several steps aren't counted, and can be far faster. Against 5 measured rates of silanes' and aluminium alkyls' eliminations at high pressure, the rates were off by a mean factor of 18.1 in ωB97M-V, 19.8 in PBE0-D3(BJ) and 86.0 in r²SCAN-D4. As free-energy barriers, in ωB97M-V, 8 differences between them of over 0.2 eV (0.68 on average) were 29% off, and 100% had the right sign. So ωB97M-V missed our pass mark (tenfold, with differences under 50% off and 85% right in sign). No transition metal's rate was checked, nor the slowing at low pressure. These rates aren't in the simulation.", "Ru(acac)3": {"fastest_at_400_°C": "Ru(acac)3 → Ru(CH3C(O)CHCO)(acac)2 + CH3", "log10 of a ceiling on the calculated channels' forward rate per second at 200, 300 and 400 °C": {"ωB97M-V": [-11.2, -6.0, -2.2], "PBE0-D3(BJ)": [-10.8, -5.5, -1.7], "r²SCAN-D4": [-7.6, -3.1, 0.1], "ωB97M(2)": [-9.3, -4.5, -1.1]}}, "AlH(CH3)2": {"fastest_at_400_°C": "AlH(CH3)2 → AlH(CH3) + CH3", "log10 of a ceiling on the calculated channels' forward rate per second at 200, 300 and 400 °C": {"ωB97M-V": [-20.9, -14.0, -9.5], "PBE0-D3(BJ)": [-19.9, -12.5, -7.8], "r²SCAN-D4": [-18.8, -11.5, -6.9], "ωB97M(2)": [-21.1, -13.9, -9.3], "CCSD(T)": [-20.2, -13.2, -8.7]}, "notes_on_the_results": {"doubts": ["The splitting of Al2H2(CH3)4 or Al3H3(CH3)6 isn't counted as decomposition. In ωB97M-V, under 0.1% of the formula units in 10 Pa are single AlH(CH3)2 at 100 °C, and 99.9% at 400 °C. The total lacks their reactions with each other, and the oligomers' own channels."]}}}}, "simulated_growth": {"about": "Simulated every 25 °C. Growth is the metal's atoms a nm² in the last cycle, and counts from 0.15. It's unlimited, as in chemical vapour deposition, if it's over 30 or if a dose of the precursor by itself still deposits over a quarter as much after 200 to 1,900 s of it, on the shared steps, which lack any traps or routes that this cycle's add. That deposit may then still be changing, by tenfold or more. What one reactant deposits otherwise is named at about that share, and etching is a net loss of the metal. Such rates assume an endless supply of gas. Self-limited growth needn't be saturated, since the cycle may clear the residues that stop a reactant by itself. A window is where growth is self-limited, the metal's share of the deposit is within 9 at.% of the film's, the precursor doesn't go on depositing with its residues, and no foreign solid is named. One is named only if it's favoured at the end of every dose (in unlimited growth, of the precursor's), among the elements and the incomplete set of compounds, nearly all binary, that were calculated. The face also has to hold over one atom a nm² of each of its foreign elements, even if only in whole ligands, so a solid may be favoured within a window too. Of several, the one that gains most for each of its atoms is named, though another may be more stable. All four functionals put every checked deposition from a halide, a carbonyl or RuO4 too far uphill, by about half of its enthalpy's mean size, so a lack of growth, or etching, may be false even where they agree.", "doubt": "As the precursor lands, a ligand already lets go of much of its hold on the metal, so its binding includes that, and its first barriers aren't those of the whole molecule. Whether a search finds such a form is partly chance, and can make similar precursors' binding differ by over 2 eV. The precursor's carbon has no sink in the model's main runs, so any that stays shuts the face, and limits the growth by assumption. A lack of deposition by the precursor alone, or a window's upper end, is therefore no sign that it's stable. In the other limit, if its carbon can also become graphite with no barrier, which may be too easy, the precursor alone first goes on depositing at 500 °C in rev-vdW-DF2. Only bare C atoms and chains become graphite, so any other fragments can jam the face, and delay that by over 100 K. In r²SCAN+rVV10 the equations couldn't be integrated at some temperatures up to 400 °C, which count as giving no growth.", "rev-vdW-DF2": {"outcomes": {"50 to 75 °C": "no growth of RuAl, with solid C favoured", "100 °C": "no growth of RuAl, with solid Al2O3 favoured; the co-reactant by itself, from the clean face, goes on depositing its own metal", "125 to 150 °C": "no growth of RuAl, with solid C favoured; the co-reactant by itself, from the clean face, goes on depositing its own metal", "175 to 200 °C": "the cycles deposit an excess of the co-reactant's metal, with solid C favoured; the co-reactant by itself, from the clean face, goes on depositing its own metal", "225 to 250 °C": "the cycles deposit an excess of the co-reactant's metal, with solid C favoured", "275 °C": "no growth of RuAl, with solid C favoured", "300 °C": "no growth of RuAl, with solid C favoured; the co-reactant by itself, from the clean face, goes on depositing its own metal", "325 to 650 °C": "the cycles deposit an excess of the co-reactant's metal, with solid C favoured; the co-reactant by itself, from the clean face, goes on depositing its own metal"}, "°C": [100, 150, 200, 250, 300, 350, 400], "Ru in a cycle": [0, 0, 0, 0, 0, 0, 0], "Al in a cycle": [0.22, 0.54, 15, 1.0, 0.85, 12, 86], "Ru from the precursor alone, with no sink for its carbon": [0, 0, 0, 0, 0.0058, 0, 0], "Ru from the precursor alone, if its residues can form solids, and its carbon graphite, with no barrier": [0, 0, 0.013, 0, 0, 0, 0], "atoms from AlH(CH3)2 alone, in one dose after a long exposure of the clean face": [0.39, 0.73, 1.8, 0.084, 0.51, 7.6, 69], "still_changing_in_the_last_cycle": "125 and 200 to 275 °C", "C left in broken ligands by its first dose": [8.7, 9.1, 12, 12, 12, 11, 17], "at_300_°C_where_the_cycles_give_no_growth": {"left_on_each_nm2": {"Al*": 14, "Al(CH3)*": 7.9, "CCCHCC*": 3.5}}}, "r²SCAN+rVV10": {"outcomes": {"50 to 150 °C": "no growth of RuAl, with solid C favoured", "175 °C": "no growth of RuAl, with solid C favoured; the co-reactant by itself, from the clean face, goes on depositing its own metal", "200 to 225 °C": "the cycles deposit an excess of the co-reactant's metal, with solid C favoured; the co-reactant by itself, from the clean face, goes on depositing its own metal", "250 °C": "the equations couldn't be integrated", "275 to 300 °C": "no growth of RuAl, with solid C favoured", "325 °C": "no growth of RuAl, with solid C favoured; the co-reactant by itself, from the clean face, goes on depositing its own metal", "350 to 650 °C": "the cycles deposit an excess of the co-reactant's metal, with solid C favoured; the co-reactant by itself, from the clean face, goes on depositing its own metal"}, "°C": [100, 150, 200, 300, 350, 400], "Ru in a cycle": [0, 0, 0, 0, 0, 0], "Al in a cycle": [0, 0.04, 1.4, 0.41, 2.9, 33], "Ru from the precursor alone, with no sink for its carbon": [0, 0.013, 0, 0, 0, 0], "Ru from the precursor alone, if its residues can form solids, and its carbon graphite, with no barrier": [0, 0, 0, 0, 0, 0], "atoms from AlH(CH3)2 alone, in one dose after a long exposure of the clean face": [0, 0.034, 1.2, 0.15, 2.1, 22], "still_changing_in_the_last_cycle": "125 to 150, 225 and 275 to 325 °C", "C left in broken ligands by its first dose": [10, 10, 12, 12, 12, 10], "at_325_°C_where_the_cycles_give_no_growth": {"left_on_each_nm2": {"Al*": 14, "Al(CH3)*": 9.5, "CCCHCC*": 3.4, "AlH(CH3)*": 0.22}}}, "optB88-vdW": {"outcomes": {"50 to 75 °C": "no growth of RuAl, with solid C favoured", "100 °C": "no growth of RuAl, with solid Al2O3 favoured; the co-reactant by itself, from the clean face, goes on depositing its own metal", "125 °C": "no growth of RuAl, with solid C favoured", "150 °C": "no growth of RuAl, with solid C favoured; the co-reactant by itself, from the clean face, goes on depositing its own metal", "175 to 200 °C": "the cycles deposit an excess of the co-reactant's metal, with solid C favoured; the co-reactant by itself, from the clean face, goes on depositing its own metal", "225 °C": "the cycles deposit an excess of the co-reactant's metal, with solid C favoured", "250 to 275 °C": "no growth of RuAl, with solid C favoured", "300 °C": "no growth of RuAl, with solid C favoured; the co-reactant by itself, from the clean face, goes on depositing its own metal", "325 to 650 °C": "the cycles deposit an excess of the co-reactant's metal, with solid C favoured; the co-reactant by itself, from the clean face, goes on depositing its own metal"}, "°C": [100, 150, 200, 250, 300, 350, 400], "Ru in a cycle": [0, 0, 0, 0, 0, 0, 0], "Al in a cycle": [0.078, 0.16, 7.5, 0.46, 0.4, 5.3, 52], "Ru from the precursor alone, with no sink for its carbon": [0, 0.029, 0, 0, 0, 0, 0], "Ru from the precursor alone, if its residues can form solids, and its carbon graphite, with no barrier": [0, 0, 0.009, 0, 0.0073, 0, 0], "atoms from AlH(CH3)2 alone, in one dose after a long exposure of the clean face": [0.19, 0.33, 1.2, 0.038, 0.2, 3.5, 38], "still_changing_in_the_last_cycle": "75, 125 and 200 to 300 °C", "C left in broken ligands by its first dose": [7.9, 8.3, 12, 12, 12, 10, 16], "at_300_°C_where_the_cycles_give_no_growth": {"left_on_each_nm2": {"Al*": 14, "Al(CH3)*": 7.9, "CCCHCC*": 3.5}}}, "RPBE": {"outcomes": {"50 to 150 °C": "no growth of RuAl, with solid C favoured", "175 °C": "no growth of RuAl, with solid C favoured; the co-reactant by itself, from the clean face, goes on depositing its own metal", "200 to 300 °C": "no growth of RuAl, with solid C favoured", "325 °C": "no growth of RuAl, with solid C favoured; the co-reactant by itself, from the clean face, goes on depositing its own metal", "350 to 650 °C": "the cycles deposit an excess of the co-reactant's metal, with solid C favoured; the co-reactant by itself, from the clean face, goes on depositing its own metal"}, "°C": [100, 150, 200, 250, 300, 350, 400], "Ru in a cycle": [0, 0, 0, 0, 0, 0, 0], "Al in a cycle": [0, 0.17, 0.64, 0.017, 0.11, 3.2, 43], "Ru from the precursor alone, with no sink for its carbon": [0, 0, 0, 0, 0, 0, 0], "Ru from the precursor alone, if its residues can form solids, and its carbon graphite, with no barrier": [0, 0, 0, 0, 0, 0, 0], "atoms from AlH(CH3)2 alone, in one dose after a long exposure of the clean face": [0, 0.12, 0.027, 0.017, 0.059, 1.7, 37], "still_changing_in_the_last_cycle": "125 to 275 °C", "C left in broken ligands by its first dose": [0, 0, 0, 0, 0, 0, 0], "at_325_°C_where_the_cycles_give_no_growth": {"left_on_each_nm2": {"Al*": 14, "Al(CH3)*": 7.9, "CCCHCC*": 3.3, "CCCC*": 0.21}}}, "rev-vdW-DF2, if every adsorbate crowds every other": {"50 to 225 °C": "no growth of RuAl, with solid Al2O3 favoured", "250 to 275 °C": "no growth of RuAl, with solid C favoured", "300 °C": "no growth of RuAl, with solid C favoured; the co-reactant by itself, from the clean face, goes on depositing its own metal", "325 to 400 °C": "the cycles deposit an excess of the co-reactant's metal, with solid C favoured; the co-reactant by itself, from the clean face, goes on depositing its own metal", "425 to 550 °C": "the cycles deposit an excess of the co-reactant's metal; the co-reactant by itself, from the clean face, goes on depositing its own metal", "575 to 650 °C": "the cycles deposit an excess of the co-reactant's metal, with solid C favoured; the co-reactant by itself, from the clean face, goes on depositing its own metal"}}, "one_simulated_cycle": {"about": "Cycle 10 of rev-vdW-DF2's simulation at 400 °C, on each nm². Only the largest amounts are given.", "doses": [{"dose": "Ru(acac)3", "gases_given_off_less_taken_up": {"H2(g)": 0.034, "CHCCCH(g)": 0.0098}, "left_after_its_purge": {"Al*": 14, "Al(CH3)*": 7.9, "CCCHCC*": 3.3, "CCCC*": 0.16}, "change_in_solids": {}}, {"dose": "AlH(CH3)2", "gases_given_off_less_taken_up": {"H2(g)": 120, "CH3(g)": 110, "AlH(CH3)2(g)": -86, "CHCCCH(g)": 11, "C2H2(g)": 9.7, "CH4(g)": 0.99}, "left_after_its_purge": {"Al*": 14, "Al(CH3)*": 7.9, "CCCHCC*": 3.4, "CCCC*": 0.054}, "change_in_solids": {"Al(s)": 86}}]}, "simulated_window_up_to_400_°C": {"rev-vdW-DF2": "none", "r²SCAN+rVV10": "none", "optB88-vdW": "none", "RPBE": "none", "agreement": "No functional has one.", "rev-vdW-DF2, if every adsorbate crowds every other": "none"}}